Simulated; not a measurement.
{"formula": "ThPt4Ge12", "space_group": "Im-3", "property": "electric field gradients and quadrupole couplings", "method": {"name": "r²SCAN", "program": "dft", "known_error": "These runs use's own PAW data, which differ from the ground state's."}, "notes": ["The gradients are for atoms at rest. Vzz is the tensor's principal value of largest size. A coupling is the size of eQVzz/h, for the isotope's tabulated quadrupole moment Q (Stone, IAEA, INDC(NDS)-0833, 2021).", "Spin–orbit coupling is left out, which can move the gradients at and beside Th and Pt. In our tests it moved some heavy elements' by next to nothing, and Bi's in Bi₂Se₃ by over half.", "We haven't compared a gradient at Pt with measurement, so the known error doesn't cover it."], "caution": "Some of these results are doubtful; see the notes after them.", "values": {"sites": {"Th": {"Vzz_1e21_V_per_m2": 0.0}, "Pt": {"Vzz_1e21_V_per_m2": 7.41, "asymmetry": 0.0, "Vzz_axis": "along ⟨111⟩"}, "Ge": {"Vzz_1e21_V_per_m2": 6.33, "asymmetry": 0.26, "isotope": "73Ge", "quadrupole_coupling_size_MHz": 30.0, "highest_NQR_line_MHz": 4.97}}}, "structure": {"cell": {"a": 8.628}, "sites": [["Th", "2a", 0, 0, 0], ["Pt", "8c", 0.25, 0.25, 0.25], ["Ge", "24g", 0, 0.1504, 0.355]], "relaxed_in": "r²SCAN", "starting_structure": "a calculated one from the Materials Project"}, "ground_state": {"method": "r²SCAN", "program": "dft", "energy_above_hull_meV_per_atom": 17, "magnetic_order": "none"}, "notes_on_the_results": {"notes": ["Among the atoms of Pt, Vzz lies along 4 different directions.", "By Löwdin's projections in the DFT code, Pt's d orbitals hold 8.90 electrons, and dxy + dx²−y² − (dxz + dyz)/2 − dz² is −0.05, with z along the axis of Vzz. These counts move charge from anions to cations, so they compare only between sites with like neighbours, and to about 0.03 electron. A positive imbalance makes Vzz more positive, but uneven p orbitals, which aren't counted, often outweigh it.", "The gradient at Pt is what is left of large parts that cancel.", "At Ge, a coarser mesh of k-points may change the gradient by up to a quarter, or by 0.04 × 10²¹ V/m² where it is small."]}, "run_times": {"this_property": ["r²SCAN single point with electric field gradients (17 atoms, 9×9×9 k-mesh): 53 s on 4 vCPUs (Intel Xeon).", "r²SCAN single point with electric field gradients on a coarser k-mesh as a check (17 atoms, 256 k-points): 55 s on 4 vCPUs (Intel Xeon).", "r²SCAN single point (17 atoms, 256 k-points): 36 s on 4 vCPUs (AMD EPYC).", "Together these used 9.6 vCPU-minutes."]}}